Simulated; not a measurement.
{"formula": "Zr3Zn", "space_group": "Pmma", "property": "relaxed structure and formation energy", "method": {"name": "r²SCAN", "program": "dft", "known_error": "On alloys and other crystals with few anions or none in our tests, it missed measured formation enthalpies by 0.05 eV per atom and volumes by 1.5% on average. Its competing phases and elements may have used any of our builds. Put on one zero, their energies agreed within 0.13 meV per atom in nine of ten, but about one magnetic run in fifty ended in another state."}, "notes": ["DFT took every step of the relaxation. No distortion of lower symmetry was looked for, except any that an order of spins or orbitals brings, so the crystal may be unstable against one.", "The hull is built from a list of measured and predicted phases of these elements, in the same method. Most of those were relaxed by a learned potential and then loosely by DFT, which in a few left the potential's cell as it was.", "In our tests the cohesive energies of 22 transition metals missed by 0.4 eV per atom on average, and a compound carries its elements' errors in proportion.", "The states at the Fermi level are averaged over about 0.1 eV.", "A label such as Zr1 counts that element's sites, in the structure's order.", "The formation energy is relative to ω-Zr (lower in r²SCAN than its usual form) and hcp Zn."], "structure": {"cell": {"a": 4.593, "b": 3.746, "c": 9.684}, "sites": [["Zr", "2e", 0.25, 0, 0.1132], ["Zr", "2e", 0.25, 0, 0.6607], ["Zr", "2f", 0.25, 0.5, 0.3903], ["Zn", "2f", 0.25, 0.5, 0.8815]], "relaxed_in": "r²SCAN", "before_relaxation": {"source": "a calculated one from the Alexandria database", "space_group": "Pmma", "cell": {"a": 4.557, "b": 3.859, "c": 9.545}, "sites": [["Zr", "2e", 0.25, 0, 0.1136], ["Zr", "2e", 0.25, 0, 0.6551], ["Zr", "2f", 0.25, 0.5, 0.3868], ["Zn", "2f", 0.25, 0.5, 0.879]]}}, "values": {"formation_energy_eV_per_atom": -0.102, "energy_above_hull_meV_per_atom": 59, "cohesive_energy_eV_per_atom": 4.74, "band_gap_eV": 0.0, "states_at_fermi_level_per_eV_per_atom": 0.73, "unenhanced_sommerfeld_coefficient_mJ_per_K2_per_mol_of_atoms": 1.71, "density_g_per_cm3": 6.76, "volume_Å3_per_atom": 20.83, "magnetic_order": "none", "dimensions_of_bonding": 3, "is_polar": false, "nearest_neighbours_Å": {"Zr–Zn": 2.84, "Zr–Zr": 3.0}, "neighbours": {"Zr1": "6 Zn (2 at 2.92 and 4 at 2.96 Å) and 8 Zr (6 at 3.17 to 3.27 and 2 at 3.75 Å)", "Zr2": "2 Zn at 2.84 Å and 10 Zr (8 at 3.00 to 3.22 and 2 at 3.75 Å)", "Zr3": "12 Zr (10 at 3.00 to 3.27 and 2 at 3.75 Å) and 2 Zn at 3.49 Å", "Zn": "10 Zr (8 at 2.84 to 2.96 and 2 at 3.49 Å) and 2 Zn at 3.25 Å"}, "lowest_mixture_of_other_formulas": [{"formula": "ZrZn", "space_group": "Pm-3m", "share_of_atoms": 0.5, "formation_energy_eV_per_atom": -0.322, "structure_is_from": "the Materials Project"}, {"formula": "Zr", "share_of_atoms": 0.5}], "energy_above_that_mixture_meV_per_atom": 59, "lower_form_from_a_second_start": {"space_group": "Pmma", "cell": {"a": 4.966, "b": 3.218, "c": 10.512}, "sites": [["Zr", "2e", 0.25, 0, 0.1317], ["Zr", "2e", 0.25, 0, 0.6778], ["Zr", "2f", 0.25, 0.5, 0.4068], ["Zn", "2f", 0.25, 0.5, 0.9094]]}}, "notes_on_the_results": {"notes": ["Started from a learned potential's guess instead, DFT relaxes the crystal into another form, with space group Pmma and 21.00 Å³ per atom, which is 11 meV per atom lower.", "Neighbours in that form: Zr1 has 6 Zn (2 at 2.84 and 4 at 2.99 Å) and 8 Zr (6 at 3.19 to 3.31 and 2 at 3.72 Å). Zr2 has 2 Zn at 2.92 Å and 10 Zr at 3.09 to 3.27 Å [anticuboctahedron]. Zr3 has 12 Zr at 3.09 to 3.31 Å [anticuboctahedron]. Zn has 8 Zr (2 at 2.84, 2 at 2.92 and 4 at 2.99 Å) and 4 Zn (2 at 3.13 and 2 at 3.22 Å) [anticuboctahedron].", "The other values and the later notes are of the crystal, and not of that form.", "Another structure of this formula, one built by analogy with a form of MgZr₃, in space group Pm-3m, lies 24 meV per atom below the crystal. That structure has a formation energy of −0.126 eV per atom and 20.5 Å³ per atom, and is listed with 4 atoms in its primitive cell. On its own mesh of k-points, that structure's gap is zero in r²SCAN.", "No lower state came from starting with parallel or opposed spins."]}, "run_times": {"relaxation_and_ground_state": ["The learned potential PET-MAD, first guess at the structure, which DFT may not use (8 atoms): 14 s on 4 vCPUs (AMD EPYC).", "r²SCAN single point, 15 runs (8 atoms): from 11 s (192 k-points, light settings) to 31 s (192 k-points, spin-polarised, light settings) on 4 vCPUs (Intel Xeon), summing to 5.6 min.", "r²SCAN single point, 2 runs (16 atoms, 96 k-points, spin-polarised, light settings): 11 to 17 s each on 16 vCPUs.", "r²SCAN relaxation, 3 runs (8 atoms): from 6 s (240 k-points, 5 steps) to 22 s (520 k-points, 5 steps) on 16 vCPUs, summing to 35 s.", "r²SCAN relaxation (8 atoms, 80 k-points, 6 steps): 20 s on 4 vCPUs (Intel Xeon).", "r²SCAN single point with band energies (8 atoms, 252 k-points, bands at 236 k-points): 21 s on 16 vCPUs (Intel Xeon).", "Together these used 47 vCPU-minutes."]}}